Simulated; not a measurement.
{"formula": "Ag13Au2", "space_group": "P-1", "property": "Mössbauer parameters", "of": {"nucleus": "197Au"}, "method": {"name": "r²SCAN", "program": "dft", "known_error": "Those of linear gold(I) were 11 to 38% too small, and those of square-planar gold(III) up to 1.9 mm/s off, most of all where the measured one is near zero."}, "notes": ["Spin–orbit coupling is left out, which can move the gradients at and beside Au. In our tests it moved some heavy elements' by next to nothing, and Bi's in Bi₂Se₃ by over half."], "structure": {"cell": {"a": 5.032, "b": 7.113, "c": 7.675, "alpha": 72.13, "beta": 83.73, "gamma": 90.07}, "sites": [["Ag", "1a", 0, 0, 0], ["Ag", "2i", 0.1335, 0.2662, 0.2009], ["Ag", "2i", 0.2002, 0.3989, 0.8014], ["Ag", "2i", 0.2665, 0.5322, 0.3998], ["Ag", "2i", 0.3333, 0.6651, 0.9993], ["Ag", "2i", 0.3988, 0.7989, 0.5999], ["Ag", "2i", 0.4667, 0.933, 0.1989], ["Au", "2i", 0.0675, 0.1337, 0.6015]], "relaxed_in": "r²SCAN", "starting_structure": "a calculated one from the Alexandria database"}, "values": {"sites": {"Au": {"isomer_shift_mm_per_s": null, "quadrupole_splitting_mm_per_s": -0.23, "Vzz_1e21_V_per_m2": -2.1, "asymmetry": 0.45, "Vzz_axis": "along its bonds to Ag and Au"}}}, "ground_state": {"method": "r²SCAN", "program": "dft", "energy_above_hull_meV_per_atom": 5, "magnetic_order": "none"}, "notes_on_the_results": {"notes": ["The parameters are for atoms at rest. Velocities are for the γ ray of 77.3 keV. The splitting has the sign of eQVzz, for the ground level's tabulated quadrupole moment Q of +547 mb (Stone, IAEA, INDC(NDS)-0833, 2021).", "At Au the isomer shift comes out as +1.29 mm/s.", "At Au, a coarser mesh of k-points changes the quadrupole splitting by 0.04 mm/s.", "By Löwdin's projections in the DFT code, Au's d orbitals hold 9.81 electrons, and dxy + dx²−y² − (dxz + dyz)/2 − dz² is 0.00, with z along the axis of Vzz. These counts move charge from anions to cations, so they compare only between sites with like neighbours, and to about 0.03 electron. A positive imbalance makes Vzz more positive, but uneven p orbitals, which aren't counted, often outweigh it.", "The isomer shift is against a source in Pt, from the density at the nucleus by a straight line that is fitted to the measured shifts of 12 sites. It misses those by nearly a fifth of their range, so the shift isn't given as a value."]}, "run_times": {"this_property": ["r²SCAN single point with electric field gradients (15 atoms, 792 k-points): 2.0 min on 16 vCPUs (Intel Xeon).", "r²SCAN single point with electric field gradients on a coarser k-mesh as a check (15 atoms, 350 k-points): 74 s on 16 vCPUs (Intel Xeon).", "r²SCAN single point (15 atoms, 350 k-points): 95 s on 16 vCPUs (Intel Xeon).", "Together these used 78 vCPU-minutes."]}}